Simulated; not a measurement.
{"film": "amorphous In–Ga–Zn oxide (In:Ga:Zn = 3:1:1)", "defect": "one added H", "method": "Plane-wave PAW DFT in VASP 6.6.1, with the potentials In_d, Ga_d_GW, Zn, O and H, at 450 eV, in a periodic amorphous cell of about 72 metal atoms, made self-consistent at the one k-point (¼, ¼, ¼). Each run begins with a rough one in PBEsol, which in a charged cell gives a BRMIX warning, as it starts from neutral atoms. Every run is a single point at a structure that r²SCAN relaxed in our DFT code, in a cell that a learned potential had quenched. A defect's structure is a minimum from a search about one site. It needn't be the lowest there, nor its charge the stable one. The cell has one defect for about 100 O, and a uniform background cancels any charge. Its O are matched to the perfect film's by the least movement, which also names any vacant site, and a distance from the defect is from the nearest of that site and its H. r²SCAN and LAK are meta-GGAs, and HSE06 is a screened hybrid. A quadrupole coupling, as NMR sees it, is C_Q = eQV_zz/h, where V_zz is the largest principal value in size of the electric field gradient at the nucleus, with the atoms at rest and no spin. η is that tensor's asymmetry, from 0 to 1, and near 1 the sign of C_Q means little. Q is 2.85783 for ²H, −25.58 for ¹⁷O, 772 for ¹¹⁵In, 107 for ⁷¹Ga and 122 for ⁶⁷Zn, in mb (Pyykkö, Mol. Phys. 116, 1328, 2018), the last good to 8%. The cores are frozen, so their polarisation is left out. The atoms described are any H, any hydroxyl's O, the nearest metal to any H on metal and, where electrons are trapped, the nearby metal or pair of metals whose spheres gain most s electrons in r²SCAN. Beside an H, those must also match the metals that hold the electrons in our DFT code. If that leaves no O or no metal, the most changed one is added, which is that within 4 Å whose 1s level the defect moves most, up or down. In, Ga and Zn count as bonded to O within 2.65, 2.35 and 2.5 Å, and to H within 2.45, 2.2 and 2.25, and H to O within 1.3.", "film's_making": "The film is modelled by 8 cubic, periodic and stoichiometric cells of 168 atoms, with no surface and no hydrogen of their own. A learned potential cooled each from a melt, at 10 K/ps from 1,900 to 700 K, at no pressure. r²SCAN relaxed the cells to zero pressure, though a cube keeps a shear stress of about 1 GPa, and aged them: it put a vacancy (neutral, and +2) or a proton at each O, or a hydride beside each metal atom, relaxed, undid that and relaxed again, and kept any form that was over 0.04 eV lower with no O–O or metal–metal bond. A wider search can still find lower ones. A sputtered or ALD film isn't made so, and its structure may differ.", "known_errors": "Against PySCF's r²SCAN with all electrons in 11 small molecules, the gradients at In, Ga and Zn were on average 10 to 12% too small with the usual potentials, and 2 to 4% with semicore ones, which free the next s and p shells. With either they were about 4% too small at O, and 3% too large at H. In four cells of amorphous InGaZnO₄, semicore potentials raised In's by 10%, Ga's by 9% and Zn's by 4%. No value here is corrected for that. In five defects' cells with the usual potentials, a cutoff of 600 eV or four k-points moved an element's in r²SCAN by under 1% on average. No larger cell was tried, and no second code has repeated a film.", "lab_check": "Against seven measured couplings of Zn, Ga and O in crystalline oxides and hydroxides, r²SCAN's median miss was 20%, which misses our bar of 15%, LAK's 20% and HSE06's 18%. r²SCAN's were 20 to 26% too small at three Ga, 43% at the one Zn, and up to 17% too large at three O. With semicore potentials, which we tried afterwards, its median miss was 18%. We found none at In or H, or in a film.", "series": "Quadrupole couplings: added H atoms in amorphous In–Ga–Zn oxide (In:Ga:Zn = 3:1:1)", "cell": {"name": "cell 1, site 112", "atoms_with_no_defect": "In42 Ga14 Zn14 O98", "side_Å": 13.01, "film's_density_g/cm³": 6.27}, "charge": "−1", "hydrogen_is": "a hydroxyl", "atoms_within_4_Å_of_the_defect_or_described_below,_by_their_numbers_in_this_cell,_xyz_in_Å": "H 168: 0.00 0.00 0.00; O 130: -0.72 0.67 0.05; O 82: 0.69 -0.84 -1.35; In 30: -0.89 0.30 -2.17; In 12: -0.90 1.21 2.04; O 152: 2.65 0.06 0.23; O 101: 0.81 1.99 -1.96; O 112: 0.64 2.51 1.38; In 9: 2.31 0.45 -1.77; Ga 52: 0.17 2.92 -0.37; O 78: -2.62 -0.97 -1.09; O 151: 0.45 -0.47 2.93; O 122: -0.55 -2.76 1.06; O 153: -2.18 -0.50 2.35; Ga 48: -0.82 -1.83 2.58; In 37: 2.47 -0.83 2.15; In 40: -2.09 -2.87 -0.41; In 18: 0.94 -2.33 -2.69; O 163: -2.59 1.56 -2.30; O 105: -3.45 1.65 0.81; In 24: -2.51 2.96 -0.62; O 89: -0.65 -1.24 -3.71; In 26: 1.04 -3.84 0.15; O 114: 2.53 -2.79 1.33", "about_this_form": ["Its H is bonded as at charge +1, and metals nearby trap the two further electrons. Except in Ga-rich films with no In, such forms nearly always lie over their site's form at +1 in HSE06, even with the Fermi level at the conduction edge."], "nuclei": [{"nucleus": "²H of atom 168", "is": "a hydroxyl's H", "neighbours_(and_how_many_O_each_metal_has)": "nearest O at 0.983 and 1.73 Å; its O has In at 2.07 Å (5 O), In at 2.26 Å (7 O)", "C_Q_MHz": {"r²SCAN": 0.24, "LAK": 0.238, "HSE06": 0.242}, "η": {"r²SCAN": 0.11, "LAK": 0.11, "HSE06": 0.11}}, {"nucleus": "¹⁷O of atom 130", "is": "a hydroxyl's O", "neighbours_(and_how_many_O_each_metal_has)": "In at 2.07 Å (5 O), In at 2.26 Å (7 O); H at 0.983 Å", "from_the_defect_Å": 0.98, "in_the_perfect_film": "Ga at 1.89 Å (4 O), In at 2.10 Å (5 O), In at 2.18 Å (5 O), In at 2.44 Å (7 O)", "moved_from_there_Å": 1.39, "in_the_perfect_film_in_r²SCAN": {"C_Q_MHz": 2.06, "η": 0.5}, "C_Q_MHz": {"r²SCAN": 6.35, "LAK": 6.27, "HSE06": 6.51}, "η": {"r²SCAN": 0.69, "LAK": 0.81, "HSE06": 0.64}}, {"nucleus": "¹¹⁵In of atom 24", "is": "a metal with a share of the trapped electrons", "neighbours": "O at 2.08, 2.16 and 2.18 Å; nearest metal Ga at 2.69 Å", "from_the_defect_Å": 3.93, "in_the_perfect_film": "O at 2.02, 2.04, 2.10, 2.14 and 2.55 Å; nearest metal In at 3.24 Å", "moved_from_there_Å": 0.58, "s_electrons_gained_in_r²SCAN": 0.14, "in_the_perfect_film_in_r²SCAN": {"C_Q_MHz": -322, "η": 0.97}, "C_Q_MHz": {"r²SCAN": -279, "LAK": -294, "HSE06": -304}, "η": {"r²SCAN": 0.77, "LAK": 0.73, "HSE06": 0.73}}, {"nucleus": "⁷¹Ga of atom 52", "is": "a metal with a share of the trapped electrons", "neighbours": "O at 1.86, 1.93 and 1.95 Å; nearest metal In at 2.69 Å", "from_the_defect_Å": 2.95, "in_the_perfect_film": "O at 1.83, 1.84, 1.88 and 1.89 Å; nearest metal In at 3.08 Å", "moved_from_there_Å": 0.38, "s_electrons_gained_in_r²SCAN": 0.05, "in_the_perfect_film_in_r²SCAN": {"C_Q_MHz": 22.2, "η": 0.43}, "C_Q_MHz": {"r²SCAN": -12.5, "LAK": -12.4, "HSE06": -12.9}, "η": {"r²SCAN": 0.26, "LAK": 0.46, "HSE06": 0.3}}], "other_atoms_within_4_Å": {"columns": "the atom (and its neighbours), its distance from the defect in Å, C_Q in MHz in the perfect film in r²SCAN, the same here in r²SCAN, LAK and HSE06, and η here in r²SCAN", "rows": ["O 82 (In3) 1.73 -3.02 1.43 1.28 -1.54 0.99", "In 30 (7 O) 2.36 -340 -264 -263 -278 0.93", "In 12 (5 O) 2.54 220 405 401 423 0.34", "O 152 (In3Zn) 2.66 3.69 3.34 3.13 3.51 0.72", "O 101 (In3Ga) 2.91 3.16 -3.22 -3.05 -3.27 0.88", "O 112 (In2Ga) 2.94 5.17 5.26 4.84 5.59 0.40", "In 9 (5 O) 2.95 154 161 159 166 0.13", "O 78 (In4) 3.00 2.90 4.16 3.90 4.35 0.29", "O 151 (In3Ga) 3.00 -2.18 -2.22 -2.10 -2.26 0.40", "O 122 (In2Ga) 3.01 5.30 5.30 4.80 5.61 0.64", "O 153 (In3Ga) 3.24 3.85 2.98 2.74 3.22 0.32", "Ga 48 (4 O) 3.27 19.0 19.8 19.8 20.5 0.55", "In 37 (6 O) 3.38 171 182 182 192 0.67", "In 40 (5 O) 3.57 164 148 145 159 0.57", "In 18 (6 O) 3.68 -302 -382 -382 -401 0.81", "O 163 (In4) 3.80 -2.41 -2.20 -2.14 -2.27 0.52", "O 105 (In3) 3.91 4.04 4.13 3.76 4.38 0.40", "O 89 (In2GaZn) 3.96 1.09 -1.19 -1.09 -1.28 0.90", "In 26 (5 O) 3.98 -89 -77 -76 -81 0.39", "O 114 (In2GaZn) 4.00 2.36 2.37 2.17 2.53 0.80"]}, "run_times": ["r²SCAN ground state, with core levels and field gradients, in VASP, 2 runs (168 to 169 atoms): 529 to 697 s each on 16 vCPUs (AMD EPYC, Intel Xeon).", "LAK ground state, with core levels and field gradients, in VASP (169 atoms): 912 s on 16 vCPUs (AMD EPYC).", "HSE06 ground state, with core levels and field gradients, in VASP (169 atoms): 2,647 s on 16 vCPUs (Intel Xeon)."]}